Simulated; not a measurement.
{"formula": "Mn2Nb3VO12", "space_group": "Pc", "property": "refractive index and optical absorption", "method": {"name": "r²SCAN+U by independent particles, moved to HSE06's gap, without excitons, local fields, phonons or spin–orbit coupling", "program": "dft", "known_error": "We have no test on magnets, and in our tests on 54 other crystals with direct gaps over 1.2 eV, it missed the refractive index measured below the gap by 3% on average."}, "notes": ["In a magnet one shift for all transitions is crude, and those within an ion's own shell, which colour many such crystals, are missing.", "The onsets share the error of HSE06's gap. In our tests on 44 magnetic insulators of 3d metals, HSE06 missed the measured gap, mostly an edge of absorption, by 0.7 eV on average, and was usually too wide.", "Coordinates of k are in the reciprocal axes of the conventional cell.", "The remaining notes are on the crystal's structure and ground state.", "In our tests on oxides of divalent Mn or Ni, the gap in r²SCAN with a U was mostly too narrow, by up to 1.8 eV.", "r²SCAN+U can choose the wrong magnetic order, or give one to a crystal that really has none."], "caution": "The crystal's structure or ground state is in some doubt; see the notes after the results.", "structure": {"cell": {"a": 14.296, "b": 5.731, "c": 5.009, "beta": 90.3}, "sites": [["Mn", "2a", 0, 0.1811, 0], ["Mn", "2a", 0.4871, 0.3173, 0.4928], ["Nb", "2a", 0.322, 0.1892, 0.9837], ["Nb", "2a", 0.6542, 0.1863, 1.0027], ["Nb", "2a", 0.8341, 0.3136, 0.5057], ["V", "2a", 0.1526, 0.3258, 0.4946], ["O", "2a", 0.0788, 0.1333, 0.3556], ["O", "2a", 0.0913, 0.4016, 0.7906], ["O", "2a", 0.2305, 0.3731, 0.1659], ["O", "2a", 0.2394, 0.1388, 0.6437], ["O", "2a", 0.3871, 0.0957, 0.2998], ["O", "2a", 0.4057, 0.3878, 0.838], ["O", "2a", 0.5727, 0.3861, 0.1516], ["O", "2a", 0.5903, 0.0991, 0.681], ["O", "2a", 0.7392, 0.1247, 0.3301], ["O", "2a", 0.7503, 0.376, 0.83], ["O", "2a", 0.8984, 0.3999, 0.1851], ["O", "2a", 0.9166, 0.1125, 0.6572]], "relaxed_in": "r²SCAN+U (U = 1.7 eV on Mn and 1 eV on V)", "starting_structure": "a calculated one from the Open Quantum Materials Database"}, "values": {"refractive_index_at_long_wavelengths": 2.39, "electronic_permittivity": 5.72, "refractive_index_at_589_nm": 2.61, "refractive_index_at_589_nm_by_polarisation": {"along b": 2.49, "at 40° from c": 2.63, "at 40° from a": 2.72}, "birefringence_at_long_wavelengths": 0.158, "birefringence_at_589_nm": 0.227, "abbe_number": null, "onset_of_direct_absorption_at_1_per_μm_eV": 2.31, "onset_above_band_gap_eV": 0.19, "onset_of_direct_absorption_at_10_per_μm_eV": 2.57, "direct_absorption_at_589_nm_per_μm": 0, "efficiency_of_an_ideal_solar_cell_0.5_μm_thick_by_direct_absorption_percent": 15.8}, "ground_state": {"method": "r²SCAN+U", "program": "dft", "energy_above_hull_meV_per_atom": 9, "magnetic_order": "ferrimagnetic", "kind_of_order_is_decided_in_this_method": false}, "notes_on_the_results": {"notes": ["Every transition is moved up by 0.86 eV, which makes the least direct gap 2.21 eV, as in HSE06. The band gap in HSE06 is 2.12 eV, and without phonons nothing is absorbed between the two.", "The transition across r²SCAN+U's least direct gap, at a point near k = (0.17, 0.47, −0.22), is weak: its Kane energy 2|p|²/m is 0.01 eV, as a mean over polarisations. The first transition at that point whose mean Kane energy is 1 eV or more lies 3.04 eV higher.", "Some polarisation reaches 1 per μm at 2.21 eV, and at 2.44 eV all of them do, a spread of 0.23 eV. The first polarisation lies at 45° from a and the last at 21° from a, 32° apart. In between, the strongest absorption falls back to 0.89 per μm, at 2.29 eV.", "Up to 9 eV, the mean ε₂, smoothed by 0.1 eV, has peaks of 2.1 at 3.0 eV and 6.7 at 6.6 eV.", "The mean index rises by 0.2255 from 656 to 486 nm, for an Abbe number of 7.2, which doesn't count, since the crystal absorbs at or near those wavelengths.", "Sunlight (AM1.5G) offers 12.1 mA/cm² above the band gap of 2.12 eV, of which a film 500 nm thick on a mirror, with no reflection at its front, absorbs 9.5 by direct transitions. With only the radiative loss of a perfect absorber with that gap, a film's efficiency would be 15.8%.", "The remaining notes are on the crystal's structure and ground state.", "The magnetic order is undecided, since the lowest states are too close to rank with confidence.", "The gap depends on the order: in r²SCAN+U and on the same k-points, another state, with opposed spins and no net moment, has a gap that is 0.10 eV narrower."]}, "run_times": {"this_property": ["HSE06 single point with band energies (36 atoms, 18 k-points, bands at 8 k-points, spin-polarised): 4.8 min on 16 vCPUs (Intel Xeon).", "r²SCAN+U single point with independent-particle optics (36 atoms, 100 k-points, 50-point k-mesh for the optics, 314 bands, k·p interpolation between the k-points, spin-polarised): 2.2 min on 16 vCPUs (AMD EPYC).", "r²SCAN+U single point with independent-particle optics (36 atoms, 100 k-points, 1 k-point for the optics, 105 empty bands, spin-polarised): 3.0 min on 16 vCPUs (AMD EPYC).", "Together these used 2.7 vCPU-hours."]}}